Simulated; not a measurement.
{"formula": "YIn3S6", "space_group": "P2_1/m", "property": "lattice thermal conductivity", "of": {"temperature_K": 300}, "method": {"name": "the phonons' Boltzmann equation with three-phonon, four-phonon and isotope scattering, and wave-like tunnelling between branches, on forces from r²SCAN", "program": "The DFT code, phono3py 4.13 and FourPhonon 1.3, with our own scripts for the force constants", "known_error": "In our test of r²SCAN near 300 K on 44 crystals that are bonded in three dimensions, it lay typically 13% above single crystals' measured values and 50% above polycrystals', and one in ten was off by a factor of 2."}, "notes": ["The crystal is taken as perfectly ordered, and any mixing of its elements on one kind of site, as in a solid solution, would usually lower the conductivity, and greatly if their masses differ widely.", "The conductivity is a mean over directions, for the perfect lattice as it is at 0 K, whether or not that survives to this temperature.", "The force constants were fitted to the forces in 70 randomly displaced supercells, with Born charges found by perturbation theory with r²SCAN.", "The strongest bonds set the cubic forces' share, which says little of a loosely held atom.", "The carriers' medians are weighted by the heat that each mode carries, and that of the free path needn't be the product of the other two. These medians follow whichever modes still carry the heat, so more scattering can raise them.", "The carriers' speed along a direction is only its part that way, and the figures that name no direction are of the mean.", "Branches are counted from the lowest at each wavevector.", "The phonons' mesh has 325 wavevectors, and a listed mode's share of the heat is that of all its equivalent wavevectors together. The modes nearest Γ also stand for the longer waves that the mesh misses, so their shares, and those of the lowest frequencies, depend on the mesh.", "Tunnelling between branches is in the conductivity, and is left out of the shares of the heat and of the medians.", "An element's sites are numbered in the order in which the structure lists them.", "Wavevectors q are in the reciprocal axes of the conventional cell.", "The remaining notes are on the crystal's structure and ground state.", "The gap in r²SCAN is typically 20 to 30% too narrow, by our tests."], "values": {"conductivity_W_per_m_K": 1.6, "conductivity_by_axis_W_per_m_K": {"a": 1.5, "b": 2.1, "c": 1.1}, "principal_conductivities_W_per_m_K": [1.0, 1.7, 2.1], "isotopically_pure_conductivity_W_per_m_K": 1.6, "conductivity_in_100_nm_grains_W_per_m_K": 1.2, "conductivity_by_axis_within_one_100_nm_grain_W_per_m_K": {"a": 1.1, "b": 1.7, "c": 0.78}, "frequency_below_which_heat_is_carried_in_100_nm_grains_cm-1": {"50%": 47, "90%": 150}, "percent_of_heat_by_the_lowest_three_branches_in_100_nm_grains": 52, "lattice_thermal_diffusivity_mm2_per_s": 0.91, "isochoric_heat_capacity_MJ_per_m3_K": 1.76, "heat_carriers": {"median_free_path_nm": 20, "median_speed_km_per_s": 2.2, "median_lifetime_ps": 8.6, "percent_of_heat_capacity_that_carries_half_the_heat": 0.55}, "heat_carriers_along_the_best_direction": {"median_speed_km_per_s": 1.6, "median_lifetime_ps": 5.0, "percent_of_heat_capacity_that_carries_half_the_heat": 1.1}, "heat_carriers_along_the_worst_direction": {"median_speed_km_per_s": 1.5, "median_lifetime_ps": 13, "percent_of_heat_capacity_that_carries_half_the_heat": 0.2}, "frequency_below_which_heat_is_carried_cm-1": {"50%": 38, "90%": 118}, "percent_of_heat_by_frequency_cm-1": {"0 to 20": 11, "20 to 40": 42, "40 to 60": 18, "60 to 80": 9, "80 to 100": 7, "100 to 120": 4, "120 to 140": 2, "140 to 160": 2, "160 to 180": 2, "over 180": 4}, "percent_of_heat_by_branch": {"1": 16, "2": 25, "3": 22, "4": 3, "5": 2, "6": 4, "7 to 60": 28}, "modes_that_carry_the_most_heat": [{"branch": 3, "at": "q = (1/5, 0, 0)", "equivalent_wavevectors": 2, "frequency_cm-1": 35, "speed_km_per_s": 5.1, "lifetime_ps": 25, "percent_of_heat": 5.1}, {"branch": 3, "at": "q = (0, 0, 1/5)", "equivalent_wavevectors": 2, "frequency_cm-1": 29, "speed_km_per_s": 4.4, "lifetime_ps": 29, "percent_of_heat": 4.4}, {"branch": 3, "at": "q = (0, 1/13, 0)", "equivalent_wavevectors": 2, "frequency_cm-1": 35, "speed_km_per_s": 5.0, "lifetime_ps": 19, "percent_of_heat": 4.1}, {"branch": 2, "at": "q = (0, 1/13, 1/5)", "equivalent_wavevectors": 4, "frequency_cm-1": 26, "speed_km_per_s": 2.7, "lifetime_ps": 36, "percent_of_heat": 3.8}, {"branch": 2, "at": "q = (1/5, 1/13, 0)", "equivalent_wavevectors": 4, "frequency_cm-1": 26, "speed_km_per_s": 2.7, "lifetime_ps": 33, "percent_of_heat": 3.4}, {"branch": 1, "at": "q = (1/5, 0, 0)", "equivalent_wavevectors": 2, "frequency_cm-1": 17, "speed_km_per_s": 2.5, "lifetime_ps": 57, "percent_of_heat": 2.9}, {"branch": 3, "at": "q = (1/5, 0, −1/5)", "equivalent_wavevectors": 2, "frequency_cm-1": 33, "speed_km_per_s": 4.3, "lifetime_ps": 13, "percent_of_heat": 2.0}, {"branch": 2, "at": "q = (0, 0, 1/5)", "equivalent_wavevectors": 2, "frequency_cm-1": 16, "speed_km_per_s": 2.5, "lifetime_ps": 37, "percent_of_heat": 1.8}], "heat_capacity_weighted_anharmonic_linewidth_percent_of_frequency": 3.6, "cubic_forces_at_classical_thermal_displacements_percent_of_harmonic": 19, "four_phonon_percent_of_heat_carrying_phonons_scattering": 8, "tunnelling_percent_of_conductivity": 18}, "structure": {"cell": {"a": 10.85, "b": 3.852, "c": 11.221, "beta": 111.95}, "sites": [["Y", "2e", 0.2019, 0.25, 0.051], ["In", "2e", 0.334, 0.25, 0.4387], ["In", "2e", 0.5962, 0.25, 0.1692], ["In", "2e", 0.9824, 0.25, 0.7048], ["S", "2e", 0.1049, 0.25, 0.4515], ["S", "2e", 0.2396, 0.25, 0.7976], ["S", "2e", 0.5616, 0.25, 0.3961], ["S", "2e", 0.5895, 0.25, 0.9283], ["S", "2e", 0.7606, 0.25, 0.7449], ["S", "2e", 0.9631, 0.25, 0.101]], "relaxed_in": "r²SCAN", "starting_structure": "a calculated one from the Alexandria database"}, "ground_state": {"method": "r²SCAN", "program": "dft", "energy_above_hull_meV_per_atom": 34, "magnetic_order": "none"}, "notes_on_the_results": {"notes": ["The direction of the lowest principal value lies 11° from c.", "The conductivity would be 7% higher without four-phonon scattering, and 1% lower in the relaxation-time approximation.", "Our own correction for the longest sound waves, which phono3py's mesh samples poorly, gives 14% of the conductivity.", "The grains' walls are taken to scatter every phonon. The conductivity in grains includes 0.29 W/(m K) of tunnelling, which was calculated again with the walls' scattering added to the modes' widths. The values by axis within one grain include tunnelling.", "Tunnelling isn't calculated again for the mean values without four-phonon scattering and with one isotope of each element, but is held at 0.29 W/(m K).", "By the fitted force constants, the lowest optical mode at Γ is 41 cm⁻¹, moving the atoms mostly along b, with 71% of its kinetic energy on In (37% on In3 and 29% on In2) and 22% on S; and the lowest mode of the waves that double the cell, at q = (0, 0, 1/2), is 29 cm⁻¹, moving the atoms mostly along b, with 46% of its kinetic energy on In (40% on In2), 32% on S and 22% on Y. Under 40 cm⁻¹ the fit can be off by tens of cm⁻¹, and can hide a weak instability. A mode can be low because its atoms are heavy, so these shares needn't show which atom is held most loosely.", "A separate calculation of its harmonic spectrum, by frozen waves, found no imaginary mode at its own wavevectors."]}, "run_times": {"this_property": ["Drawing of randomly displaced supercells: 1 s on 4 vCPUs (Intel Xeon).", "r²SCAN single point, 74 runs: from 8 s (60 atoms, 5 k-points) to 2.0 min (80 atoms, 18 k-points) on 16 vCPUs, summing to 32 min.", "r²SCAN DFPT permittivity and Born charges with their ground state (20 atoms, 40 k-points, further k-points of its own for the field's response): 29 s on 16 vCPUs (AMD EPYC).", "phono3py and FourPhonon, phonon Boltzmann transport with three-phonon scattering and randomly sampled four-phonon processes, after a fit of force constants to given forces (20 atoms, 325 three-phonon q-points): 7.3 min on 16 vCPUs (AMD EPYC).", "Together these used 11 vCPU-hours."]}}